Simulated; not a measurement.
{"formula": "CoCrN2", "space_group": "I-42d", "property": "orbital make-up of the electronic states", "method": {"name": "r²SCAN, with Löwdin's projections of the states", "program": "our DFT code", "known_error": "In our tests on 61 crystals, our DFT code and VASP agreed within 0.05 eV on a centre and 1 point on a share nine times in ten, but another choice of orbitals often changes a share by 10 to 60% of itself, and typically moves a centre by 0.1 eV, or by 0.3 for an early metal's d and 0.7 for a metal's p."}, "notes": ["Our DFT code projects the states on free atoms' orbitals, made orthogonal by Löwdin's method, and our own script averages over energy, so counts and shares are approximate.", "A shell's centre is the mean energy of the middle 80% of its filled states, over all its element's atoms, and its marks are the means around their 10% and 90% points. Its count includes its share of the bonds, so a formally empty shell has one too.", "What a shell has below the lowest energy that is counted, as in the 2s bands of N, O and F, is left out, so its count can be short.", "Energies are from the Fermi level, and states are counted down to −12 eV. A shell may have gaps between its marks, so its centre is a mean and needn't be a level. Weight in a distant band can pull a mark far out, and the centre too.", "Densities of states are of both spins, and are converged to about 5%, except beside narrow peaks and in dips. Those at the Fermi level are averaged over about 0.1 eV, so beside a steep edge they take in its tail.", "The rest of the states lies in shells that aren't named, such as most elements' outer s, or in no orbital, as between the atoms. Most metals' empty p shells aren't projected on, so their neighbours' counts and shares take in part of that weight.", "The remaining notes are on the crystal's structure and ground state.", "r²SCAN can give a metal moments that are too large, or that the real one lacks, and can choose the wrong order.", "r²SCAN puts the magnetic metals Cr, Fe and Co too low in energy beside many of their compounds, so this crystal's energy above the hull may be too high."], "caution": "The crystal's structure or ground state is in some doubt; see the notes after the results.", "values": {"filled_shells": {"Co 3d": {"electrons_per_atom": 7.4, "centre_eV": -2.32, "lower_mark_eV": -5.4, "upper_mark_eV": -0.4}, "Cr 3d": {"electrons_per_atom": 4.4, "centre_eV": -2.95, "lower_mark_eV": -6.0, "upper_mark_eV": -0.6}, "N 2p": {"electrons_per_atom": 4.2, "centre_eV": -4.66, "lower_mark_eV": -6.2, "upper_mark_eV": -1.7}}, "states_at_the_fermi_level_per_eV_per_atom": 0.079, "mean_states_per_eV_per_atom_in_ranges_from_the_fermi_level": {"−1.5 to 0 eV": 1.01, "−0.3 to 0 eV": 0.5, "0 to 0.3 eV": 0.12, "0 to 1.5 eV": 0.24}, "shares_at_the_fermi_level_percent": {"Co 3d": 51, "N 2p": 28, "Cr 3d": 17, "the rest": 4}, "states_at_the_fermi_level_per_eV_per_atom_of_its_element": {"Co 3d": 0.16, "Cr 3d": 0.054, "N 2p": 0.045}}, "structure": {"cell": {"a": 4.368, "c": 8.703}, "sites": [["Co", "4a", 0, 0, 0], ["Cr", "4b", 0, 0, 0.5], ["N", "8d", 0.2703, 0.25, 0.125]], "relaxed_in": "r²SCAN", "starting_structure": "a calculated one from the Alexandria database"}, "ground_state": {"method": "r²SCAN", "program": "our DFT code", "energy_above_hull_meV_per_atom": 78, "magnetic_order": "ferrimagnetic"}, "notes_on_the_results": {"notes": ["Within 1.5 eV of the Fermi level the density of states, per eV and atom and averaged over about 0.1 eV, is highest (1.71) at −0.35 eV. It stays above half of that from −1.33 to −0.23 eV. Within 1.5 eV of the Fermi level it is lowest (0.077) at +0.05 eV.", "The remaining notes are on the crystal's structure and ground state.", "The ground state's bands, in r²SCAN, touch or overlap only slightly, and that functional can close a real gap."]}, "run_times": {"this_property": ["Our DFT code, r²SCAN single point with density of states (8 atoms, 9×9×9 k-mesh, 17×17×17 k-mesh for the density of states, spin-polarised): 43 s on 16 vCPUs (AMD EPYC)."]}}